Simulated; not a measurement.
{"formula": "VO2", "space_group": "I4/m", "property": "surface energy and band edges", "of": {"face": "(1 0 0)", "termination": "O, with V at 1.19 Å beneath it as cut"}, "method": {"name": "r²SCAN+U (U = 1 eV on V) on a slab", "program": "dft"}, "notes": ["The cut breaks 6.8 V–O (1.95 Å) bonds per nm², for the two new faces together.", "In the slab, the orbitals that have a U started from the crystal's own filling. The free atoms were slightly shaken. The outer ions' other fillings weren't searched, and one may lie lower.", "The slab is bare and stoichiometric. A learned potential (PET-OMat) chose its cut and starting positions, from which r²SCAN+U relaxed it.", "The remaining notes are on the crystal's structure and ground state.", "r²SCAN+U can choose the wrong magnetic order, or give one to a crystal that really has none.", "A U can give moments to a compound with one d electron that really has none, as it does the metal SrVO₃, and VO₂, whose ions really pair."], "caution": "Some of these results are doubtful; see the notes after them.", "structure": {"cell": {"a": 9.791, "c": 3.011}, "sites": [["V", "8h", 0.1509, 0.3306, 0], ["O", "8h", 0.1591, 0.7923, 0], ["O", "8h", 0.1665, 0.5294, 0]], "relaxed_in": "r²SCAN+U (U = 1 eV on V)", "starting_structure": "a calculated one from the Alexandria database", "slab": {"atoms": 36, "thickness_A": 14.7, "surface_cell": {"a": 3.01, "b": 9.79, "gamma": 90.0}}}, "values": {"surface_energy_J_per_m2": null, "ionisation_energy_eV": null, "electron_affinity_eV": null}, "ground_state": {"method": "r²SCAN+U", "program": "dft", "energy_above_hull_meV_per_atom": 60, "magnetic_order": "ferromagnetic"}, "notes_on_the_results": {"notes": ["The slab, or the cell that it's set against, may not have kept the crystal's state of spins and orbitals, since the slab has under a quarter of that cell's gap. So its figures are unreliable, and none is given as a value.", "The remaining notes are on the crystal's structure and ground state.", "The crystal lies 60 meV per atom above another structure of this formula, one from our own calculations in space group P2_1/c.", "Another structure of this formula, a measured one (COD 3000344) in space group P2_1/c, lies 51 meV per atom below the crystal.", "The gap depends on the magnetic order: on the k-points of the final runs in r²SCAN+U, an order with opposed spins at +7.9 meV per V has a gap about 0.4 eV wider than the given order's."], "on_the_method": {"known_error": "None applies, since it gives no value."}}, "run_times": {"this_property": ["The learned potential PET-OMat, first guess at the structure, which DFT may not use (12 atoms): 9 s on 4 vCPUs (Intel Xeon).", "The learned potential PET-OMat, screening and relaxations of candidate slabs, 3 runs (at most 96 atoms): from 63 s (1 face) to 5.4 min (13 faces) on 16 vCPUs, summing to 9.2 min.", "r²SCAN+U relaxation in a fixed cell, 9 runs (spin-polarised): from 43 s (12 atoms, 210 k-points, 5 steps) to 9.2 min (72 atoms, 36 k-points, cell with vacuum, 6 steps) on 16 vCPUs (Intel Xeon), summing to 39 min.", "r²SCAN+U single point, 3 runs (12 atoms, spin-polarised): from 31 s (210 k-points) to 65 s (200 k-points) on 4 vCPUs (Intel Xeon), summing to 2.5 min.", "r²SCAN+U single point, 7 runs (spin-polarised): from 30 s (24 atoms, 18 k-points, cell with vacuum) to 12 min (72 atoms, 72 k-points, cell with vacuum) on 16 vCPUs, summing to 19 min.", "r²SCAN+U single point with band energies (36 atoms, 40 k-points, bands at 38 k-points, spin-polarised, cell with vacuum): 3.1 min on 16 vCPUs (Intel Xeon).", "r²SCAN+U single point with band energies, 2 runs (12 atoms, bands at 1 k-point, spin-polarised): 8 s (81 k-points) and 20 s (135 k-points) on 4 vCPUs (Intel Xeon).", "HSE06 single point with band energies (12 atoms, 81 k-points, bands at 3 k-points, spin-polarised): 55 s on 16 vCPUs (Intel Xeon).", "HSE06 single point (24 atoms, 18 k-points, spin-polarised, cell with vacuum): 17 min on 16 vCPUs (Intel Xeon).", "Together these used 24 vCPU-hours.", "These runs were for 3 cuts of its faces together."]}}